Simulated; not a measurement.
{"material": "amorphous SiO₂/largely crystalline HfO₂ with an oxide layer of 75% Dy and 25% Tl", "family": "dipole layers between amorphous silica and largely crystalline hafnia", "design": {"dopant": "Tl", "codopant": "Dy", "share": 75}, "added_cations_1e14_per_cm2": {"Dy": 5.44, "Tl": 1.81}, "method": "Learned potentials made this structure. NEP89 quenched the two films, and PET-MAD relaxed them, and then, with every mass set to 25 u, melted the middle of the stack at 5000 K, held it at 3200 K for 4.5 ps, cooled it to 1400 K in 9 ps and then to 100 K, and relaxed it. r²SCAN in our DFT code at 500 eV (PAW, Γ point, dipole correction) then relaxed it for up to 12 steps, towards 0.12 eV/Å. Atoms tagged 0 stayed where the potentials put them, and those tagged 2 moved as one body. The undoped stacks' and crystalline oxides' values were calculated beforehand in our DFT code, with the same PAW files. A threshold shift is the vacuum step of a blank, which is the same stack with a layer of HfO₂, less this stack's. The learned potential is poor for open 4f shells, so it melted Y in place of Dy, and only the DFT relaxation tells the two apart. There Dy is trivalent, with its 4f electrons held in the core, so their levels are left out of the gap.", "check_against_measurements": "This method missed its check: for six elements, differences between mean shifts were 0.32 V off, where 0.25 was allowed and predicting no change gives 0.44. That supports a large change's direction, and not its size. The other quantities are unchecked. Measured with Dy alone, in other stacks: about −0.25 V from a 1 nm cap, of which an unknown share reached the interface (Van Elshocht et al., Journal of Vacuum Science and Technology B 27, 209, 2009). No measured shift was compared for Tl.", "limits": "There is no silicon channel, gate metal or fixed charge, and the layer was put at the interface by hand. The potentials have no explicit long-range electrostatics. PET-MAD's energies favour large dipoles more than r²SCAN's do, so it probably exaggerates differences between layers. The slab's free faces can set its gap. The melt's height is fixed by an assumed volume for each oxide, which the added thickness mostly repeats.", "note": "This is one small glass. Its step scatters from glass to glass by 0.6 to 1.2 V, depending on the layer, so only the mean of many is a prediction. A state's shares are as our DFT code divides it among the atoms, and another division would give other shares.", "caution": "Some of these results are doubtful; see the notes after them.", "zero_of_the_shifts": "The blank only adds HfO₂ to HfO₂, which should shift nothing, yet its vacuum step lies 0.26 ± 0.05 V from that of the stack with no layer, for an unknown cause. So the zero of these shifts is unsure by about that much, and those from the blank were mostly more negative than the measured ones.", "threshold_shift_of_all_cells_V": {"mean": -0.504, "standard_error": 0.078, "cells": 124, "mean_from_the_stack_with_no_layer": -0.222}, "r2SCAN": {"vacuum_step_hafnia_less_silica_eV": -1.062, "slab_gap_eV": 3.931, "highest_filled_state_shares": {"Si": 0.02, "O": 0.87, "Hf": 0.0, "Dy": 0.02, "Tl": 0.08}, "lowest_empty_state_shares": {"Si": 0.0, "O": 0.39, "Hf": 0.61, "Dy": 0.0, "Tl": 0.0}, "threshold_shift_V": -0.913, "largest_force_left_eV_per_angstrom": 0.864, "dopants": {"Dy": {"effective_coordination_number": 5.59, "oxygen_bond_angstrom": 2.263, "share_of_its_oxygens_on_Si": 0.46, "share_of_its_oxygens_on_Hf": 0.61}, "Tl": {"effective_coordination_number": 5.36, "oxygen_bond_angstrom": 2.818, "share_of_its_oxygens_on_Si": 1.0, "share_of_its_oxygens_on_Hf": 0.0}}, "Si_O_Si_bridges": 42, "oxygens_on_one_Si": 13, "O_O_bonds": 0}, "structure_from_the_learned_potentials": {"cell_angstrom": [10.5, 10.5, 29.0], "elements": "Si Si O O O Si O Si Si O O Si O O Si O O O O O O Si O O Si Si Si Si O O O Si O O O O Si O Si O O O O O Si O O O Si O O Si O Si O O Si O O O Si O Si O O O O O Si O Si O O O O Hf O Hf O Hf O O Hf O Hf Hf O O Hf O O O Hf O Hf O Hf O O O Hf O Hf O Hf Hf O Hf O O O O O O O O O O O O Hf O O O O Hf Hf O O Hf O O O Hf Hf Hf O Hf O O Hf O O O O Dy O Dy Dy O O Dy O O Dy O Tl O O Dy O Tl", "tags": "011011000100011110110110101111011001110111111100100100111010000011000100212111112222122221121212211111221112212111212121221212121222212221112211111111111111111111", "positions_angstrom": [[5.265, 9.789, 6.084], [7.585, 5.746, 9.177], [3.274, 5.095, 13.779], [4.364, 3.748, 6.489], [8.606, 4.97, 10.221], [2.802, 5.261, 12.246], [2.082, 4.79, 7.14], [4.171, 7.804, 8.098], [0.012, 1.104, 6.811], [3.321, 9.487, 11.75], [4.382, 6.175, 7.817], [0.307, 8.926, 5.82], [2.952, 1.602, 7.294], [10.146, 2.743, 10.77], [9.412, 9.054, 11.113], [7.687, 3.322, 14.167], [7.836, 6.543, 12.627], [5.263, 8.869, 7.462], [9.942, 2.049, 13.256], [9.692, 0.171, 11.25], [6.665, 4.502, 8.61], [3.995, 8.066, 11.306], [1.816, 2.932, 9.014], [0.81, 10.486, 5.923], [10.447, 1.51, 11.806], [8.231, 9.89, 6.057], [2.096, 7.954, 15.211], [7.023, 7.465, 11.636], [3.178, 6.755, 11.666], [3.506, 1.192, 14.041], [0.596, 0.721, 8.309], [6.264, 2.656, 14.563], [9.97, 4.386, 14.708], [3.448, 6.298, 5.448], [4.139, 8.991, 5.158], [7.794, 8.923, 11.471], [2.932, 0.513, 11.346], [8.156, 2.596, 9.135], [2.056, 1.378, 8.627], [3.562, 8.219, 14.607], [9.418, 8.473, 9.568], [1.538, 1.151, 11.892], [6.834, 6.84, 10.096], [5.307, 3.068, 13.282], [9.377, 3.633, 9.684], [4.218, 1.49, 11.446], [1.498, 8.148, 5.029], [10.365, 4.466, 8.616], [9.242, 2.94, 14.483], [6.758, 9.815, 5.398], [2.825, 8.132, 7.239], [6.563, 3.052, 9.256], [8.307, 6.558, 7.909], [2.994, 7.885, 5.632], [4.155, 8.137, 9.664], [2.761, 0.439, 9.704], [4.813, 2.962, 11.744], [8.932, 0.849, 6.448], [10.319, 8.142, 12.019], [9.318, 9.075, 5.13], [3.603, 5.219, 6.709], [0.397, 2.699, 6.701], [4.455, 2.186, 7.096], [5.073, 0.924, 6.259], [6.154, 3.044, 10.812], [1.225, 5.072, 12.052], [5.297, 2.321, 8.495], [10.45, 8.149, 7.238], [1.056, 3.74, 7.81], [5.484, 7.946, 11.981], [9.045, 8.014, 8.068], [8.076, 9.159, 7.49], [2.102, 5.655, 23.912], [3.66, 9.734, 18.181], [9.098, 5.655, 23.908], [9.082, 8.496, 18.608], [4.256, 7.281, 18.801], [3.66, 5.646, 19.835], [9.201, 9.731, 20.266], [7.315, 0.764, 19.921], [9.091, 2.846, 23.968], [2.096, 0.404, 23.918], [0.349, 1.696, 23.546], [0.352, 0.443, 21.962], [9.13, 3.144, 18.625], [9.104, 9.534, 22.448], [9.102, 0.406, 23.919], [0.348, 3.169, 22.159], [3.85, 6.945, 23.544], [3.996, 1.833, 18.085], [9.118, 7.017, 20.11], [5.599, 8.095, 23.971], [7.479, 5.78, 19.792], [5.595, 0.404, 23.904], [2.151, 8.361, 18.484], [7.357, 0.438, 21.961], [2.1, 4.282, 22.44], [9.106, 4.458, 20.299], [1.979, 4.546, 20.365], [0.192, 1.816, 18.145], [7.458, 0.314, 16.526], [5.535, 9.74, 20.214], [9.095, 4.28, 22.442], [7.336, 5.691, 21.962], [0.302, 5.804, 19.809], [3.838, 0.679, 19.752], [9.2, 1.88, 15.739], [5.592, 4.284, 22.444], [2.102, 2.847, 23.968], [7.152, 7.363, 18.538], [2.1, 8.097, 23.97], [0.492, 9.66, 18.329], [2.122, 9.757, 20.301], [5.659, 1.845, 19.994], [7.354, 8.415, 22.159], [7.515, 1.841, 17.957], [5.595, 5.653, 23.922], [9.081, 1.803, 20.121], [3.838, 0.436, 21.956], [0.219, 4.408, 18.259], [5.6, 9.526, 22.441], [5.592, 2.845, 23.968], [1.973, 6.991, 19.888], [3.851, 8.411, 22.151], [7.394, 9.88, 18.478], [3.844, 1.695, 23.538], [2.186, 2.866, 17.935], [3.847, 3.159, 22.143], [5.623, 4.889, 20.185], [7.349, 6.944, 23.546], [0.352, 8.415, 22.149], [0.354, 5.692, 21.957], [7.342, 3.165, 22.149], [0.437, 0.582, 19.86], [0.352, 6.948, 23.54], [2.101, 9.533, 22.442], [3.854, 5.688, 21.96], [5.583, 8.729, 18.392], [6.507, 1.089, 14.899], [2.055, 4.122, 16.341], [7.345, 1.698, 23.54], [9.105, 8.095, 23.971], [3.673, 4.371, 18.35], [7.6, 4.488, 18.247], [0.922, 7.01, 14.574], [3.262, 3.133, 14.804], [2.274, 7.282, 16.731], [0.305, 0.429, 16.345], [3.772, 10.374, 15.546], [2.108, 1.776, 19.835], [8.977, 9.547, 16.568], [0.619, 5.61, 16.326], [1.622, 9.479, 15.519], [3.743, 4.129, 11.427], [10.116, 6.201, 12.906], [5.398, 3.283, 15.808], [5.271, 6.489, 14.728], [0.022, 7.085, 18.062], [5.798, 9.592, 16.558], [5.6, 3.32, 18.175], [2.197, 1.558, 16.37], [6.356, 10.286, 9.823]]}, "structure_after_r2SCAN": {"cell_angstrom": [10.5, 10.5, 29.0], "elements": "Si Si O O O Si O Si Si O O Si O O Si O O O O O O Si O O Si Si Si Si O O O Si O O O O Si O Si O O O O O Si O O O Si O O Si O Si O O Si O O O Si O Si O O O O O Si O Si O O O O Hf O Hf O Hf O O Hf O Hf Hf O O Hf O O O Hf O Hf O Hf O O O Hf O Hf O Hf Hf O Hf O O O O O O O O O O O O Hf O O O O Hf Hf O O Hf O O O Hf Hf Hf O Hf O O Hf O O O O Dy O Dy Dy O O Dy O O Dy O Tl O O Dy O Tl", "tags": "011011000100011110110110101111011001110111111100100100111010000011000100212111112222122221121212211111221112212111212121221212121222212221112211111111111111111111", "positions_angstrom": [[5.265, 9.789, 6.084], [7.554, 5.768, 9.154], [2.906, 4.751, 13.446], [4.364, 3.748, 6.489], [8.6, 5.019, 10.217], [2.608, 5.108, 11.901], [2.082, 4.79, 7.14], [4.171, 7.804, 8.098], [0.012, 1.104, 6.811], [3.11, 9.355, 11.658], [4.382, 6.175, 7.817], [0.307, 8.926, 5.82], [2.952, 1.602, 7.294], [9.978, 2.78, 10.854], [9.293, 9.02, 11.095], [7.384, 3.088, 14.007], [7.613, 6.48, 12.558], [5.263, 8.869, 7.462], [9.683, 1.752, 13.257], [9.6, 0.131, 11.13], [6.665, 4.502, 8.61], [3.857, 7.996, 11.263], [1.802, 2.936, 9.005], [0.81, 10.486, 5.923], [10.302, 1.456, 11.747], [8.231, 9.89, 6.057], [1.826, 7.536, 14.814], [6.877, 7.464, 11.572], [3.133, 6.605, 11.52], [3.346, 0.66, 13.331], [0.596, 0.721, 8.309], [5.973, 2.359, 14.294], [9.66, 4.297, 14.205], [3.448, 6.298, 5.448], [4.139, 8.991, 5.158], [7.671, 8.907, 11.434], [2.882, 0.5, 11.579], [8.184, 2.626, 9.066], [2.056, 1.378, 8.627], [3.271, 7.877, 14.205], [9.375, 8.397, 9.583], [1.396, 1.277, 11.888], [6.743, 6.847, 10.028], [5.043, 2.964, 13.072], [9.366, 3.665, 9.67], [4.25, 1.415, 11.216], [1.498, 8.148, 5.029], [10.365, 4.466, 8.616], [8.968, 2.853, 14.284], [6.758, 9.815, 5.398], [2.825, 8.132, 7.239], [6.597, 3.04, 9.202], [8.307, 6.558, 7.909], [2.994, 7.885, 5.632], [4.131, 8.137, 9.645], [2.617, 0.489, 9.827], [4.738, 2.913, 11.484], [8.932, 0.849, 6.448], [10.168, 8.115, 12.037], [9.318, 9.075, 5.13], [3.603, 5.219, 6.709], [0.397, 2.699, 6.701], [4.455, 2.186, 7.096], [5.073, 0.924, 6.259], [6.184, 3.044, 10.758], [1.065, 5.04, 11.572], [5.297, 2.321, 8.495], [10.45, 8.149, 7.238], [1.056, 3.74, 7.81], [5.349, 7.924, 11.948], [9.045, 8.014, 8.068], [8.076, 9.159, 7.49], [1.742, 5.024, 23.4], [3.303, 9.064, 17.719], [8.738, 5.024, 23.396], [8.701, 7.858, 18.204], [4.052, 6.557, 18.32], [3.321, 5.018, 19.345], [8.798, 9.134, 19.79], [7.016, 0.127, 19.387], [8.731, 2.215, 23.456], [1.737, -0.226, 23.406], [-0.011, 1.066, 23.034], [-0.007, -0.188, 21.45], [8.817, 2.559, 17.901], [8.744, 8.903, 21.936], [8.743, -0.225, 23.407], [-0.012, 2.538, 21.647], [3.49, 6.314, 23.032], [3.673, 1.119, 17.504], [8.779, 6.417, 19.625], [5.239, 7.464, 23.459], [7.138, 5.126, 19.284], [5.235, -0.226, 23.392], [1.67, 7.835, 18.006], [6.998, -0.193, 21.449], [1.741, 3.652, 21.928], [8.759, 3.851, 19.764], [1.606, 3.926, 19.856], [0.006, 1.249, 17.639], [6.948, -0.306, 16.018], [5.196, 9.059, 19.703], [8.735, 3.649, 21.93], [6.976, 5.06, 21.45], [-0.032, 5.175, 19.315], [3.509, 0.024, 19.249], [9.098, 2.106, 15.718], [5.233, 3.654, 21.932], [1.742, 2.216, 23.456], [6.849, 6.736, 18.037], [1.74, 7.466, 23.458], [0.034, 9.138, 17.811], [1.725, 9.125, 19.784], [5.308, 1.16, 19.502], [6.994, 7.784, 21.647], [7.099, 1.2, 17.424], [5.235, 5.022, 23.41], [8.754, 1.195, 19.455], [3.478, -0.195, 21.444], [-0.131, 3.897, 17.718], [5.241, 8.896, 21.929], [5.232, 2.214, 23.456], [1.659, 6.368, 19.329], [3.491, 7.781, 21.639], [7.058, 9.223, 17.93], [3.485, 1.065, 23.026], [1.925, 2.246, 17.391], [3.487, 2.528, 21.631], [5.293, 4.212, 19.695], [6.989, 6.314, 23.034], [-0.007, 7.784, 21.637], [-0.006, 5.062, 21.445], [6.982, 2.534, 21.637], [0.096, 0.035, 19.346], [-0.007, 6.318, 23.028], [1.742, 8.902, 21.93], [3.494, 5.058, 21.448], [5.213, 8.066, 17.898], [6.272, 0.773, 14.443], [1.791, 3.589, 15.866], [6.985, 1.068, 23.028], [8.745, 7.464, 23.459], [3.337, 3.688, 17.916], [7.237, 3.872, 17.72], [0.658, 6.637, 14.172], [2.903, 2.699, 14.241], [2.047, 6.758, 16.275], [-0.096, 0.058, 15.764], [3.392, 9.968, 15.146], [1.826, 1.152, 19.338], [8.611, 9.268, 15.827], [0.417, 5.153, 15.864], [1.325, 9.031, 15.232], [3.655, 4.047, 11.109], [9.861, 6.04, 12.494], [4.968, 2.771, 15.502], [4.992, 6.104, 14.457], [-0.272, 6.579, 17.585], [5.347, 8.995, 16.037], [5.268, 2.675, 17.786], [1.902, 1.087, 15.678], [6.114, 10.305, 9.839]]}, "notes_on_the_results": {"known_limit": "Where our DFT code holds a lanthanide's 4f shell in the core, it uses pslibrary's PAW files with an added f projector. That projector was set by agreement with VASP, so a repeat in VASP isn't wholly independent. "}, "run_times": ["melt and quench of 2 cells with the learned potential PET-MAD, 64 runs (162 atoms): 2,609 to 7,715 s each on 4 vCPUs (AMD EPYC, Intel Xeon).", "r²SCAN relaxation in our DFT code, 124 runs (162 atoms): 99 to 851 s each on 16 vCPUs (AMD EPYC, Intel Xeon).", "HSE06 single point in our DFT code, 4 runs (162 atoms): 441 to 795 s each on 16 vCPUs (AMD EPYC, Intel Xeon)."]}